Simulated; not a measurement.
{"formula": "NaCl", "space_group": "Pm-3m", "property": "Bader charges", "method": {"name": "r²SCAN, with Bader's analysis of the density", "program": "our DFT code", "known_error": "In our tests on over 100 crystals, our DFT code's and VASP's mean charges of an element differed by 0.01 e in the median, and by about 0.3 e at most, in perchlorates, where our DFT code's match a calculation with all the electrons."}, "notes": ["A Bader charge is not an oxidation state: in a salt it's usually smaller, and in an alloy it also counts how the atoms share the space.", "Our own script averages the atoms' charges, and gives any maximum of the density on a bond between two like atoms of a non-metal or metalloid to those atoms.", "The remaining notes are on the crystal's structure and ground state.", "A real form can lie above another if it is made at high pressure or temperature. DFT can also misrank two forms, as r²SCAN puts rutile above anatase, and hcp Co above bcc.", "The gap of a halide in r²SCAN is typically 25 to 35% too narrow, by our tests."], "structure": {"cell": {"a": 3.461}, "sites": [["Na", "1a", 0, 0, 0], ["Cl", "1b", 0.5, 0.5, 0.5]], "relaxed_in": "r²SCAN", "starting_structure": "a calculated one from the Materials Project"}, "values": {"mean_charges_e": {"Na": 0.89, "Cl": -0.89}, "mean_basin_volumes_Å3": {"Na": 9.6, "Cl": 31.8}}, "ground_state": {"method": "r²SCAN", "program": "our DFT code", "energy_above_hull_meV_per_atom": 160, "magnetic_order": "none"}, "notes_on_the_results": {"notes": ["The remaining notes are on the crystal's structure and ground state.", "The crystal lies 160 meV per atom above another structure of this formula, a measured one (COD 4300180) in space group Fm-3m."]}, "run_times": {"this_property": ["Our DFT code, r²SCAN single point with Bader charges (2 atoms, 11×11×11 k-mesh): 2 s on 4 vCPUs (AMD EPYC)."]}}